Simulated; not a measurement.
{"formula": "Cd4OS3", "space_group": "Pmn2_1", "property": "self-trapping of a carrier as a small polaron", "of": {"carrier": "electron"}, "method": {"name": "r²SCAN supercell at one k-point, searched from several distortions in PBEsol, with the carrier's self-interaction avoided by taking its energy from an orbital of the distorted, neutral cell and its forces from a run with a twentieth of it", "program": "VASP 6.6.1, with our DFT code for the permittivities", "known_error": "In 34 cases in oxides and halides, of which only three were free holes, it agreed with measurement on whether a carrier traps itself."}, "notes": ["A starting distortion around a single atom was calculated for Cd, and for no other element.", "Only a few of the crystal's bonds and sites were distorted, so a trap elsewhere isn't ruled out.", "The remaining notes are on the crystal's structure and ground state.", "The gap of an oxide of Zn, Cd, In or tetravalent Sn in r²SCAN is often half the real one."], "structure": {"cell": {"a": 8.03, "b": 6.96, "c": 6.507}, "sites": [["Cd", "2a", 0, 0.1262, 0], ["Cd", "2a", 0, 0.8214, 0.4485], ["Cd", "4b", 0.2285, 0.6793, 0.0023], ["O", "2a", 0, 0.8263, 0.1096], ["S", "2a", 0, 0.1543, 0.6091], ["S", "4b", 0.2465, 0.3294, 0.1117]], "relaxed_in": "r²SCAN", "starting_structure": "a calculated one from the Alexandria database"}, "values": {"trapping_energy_eV": 0.0}, "ground_state": {"method": "r²SCAN", "program": "our DFT code", "energy_above_hull_meV_per_atom": 37, "magnetic_order": "none"}, "notes_on_the_results": {"notes": ["The supercell has 48 atoms, and its images lie 9.5 Å apart. In that cell, at one mean-value k-point, away from Γ, VASP relaxed four starting distortions with PBEsol, in which none bound the electron, and then the likeliest of them with r²SCAN. In r²SCAN, at that k-point, the undistorted cell's lowest empty orbital is 46% on S, 44% on Cd and 10% on O, counting only what lies within spheres about the atoms, which would miss much of it if it is s-like.", "No self-trapped electron was found. From the likeliest starting structure it spread too far to count as localised in both functionals, even when the forces that it exerts on the atoms were artificially increased. So the trapping energy is given as 0. A large polaron, wider than the cell, isn't ruled out."]}, "run_times": {"this_property": ["Our DFT code, r²SCAN single point (16 atoms, 36 k-points): 18 s on 4 vCPUs (AMD EPYC).", "Our DFT code, r²SCAN DFPT Γ-point phonons, permittivity and Born charges with their ground state (16 atoms, 72 k-points, 336-point k-mesh for the density and further k-points of its own for the field's response): 6.7 min on 16 vCPUs (AMD EPYC)."]}}